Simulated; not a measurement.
{"material": "amorphous Sc₂Sn₂O₇ on 4H-SiC", "family": "amorphous insulators on GaN and silicon carbide", "design": {"channel": "4H-SiC", "host": "Sc", "guest": "Sn", "share": 0.5, "nitrogen": 0}, "what": "one periodic stack of amorphous Sc₂Sn₂O₇ and 4H-SiC(0001), with two interfaces", "formula": "Sc18Sn18C120H24O75Si120", "method": "Quenched from the melt with the learned potential PET-MAD, and partly relaxed in r²SCAN with the channel's inner planes held. The barriers use this stack's line-up, HSE06 edges for the channel, and dielectric-dependent PBE0 edges for the vibrating glass. The channel is two mirrored halves, whose backs are capped with hydrogen and face each other across a gap.", "check_against_measurements": {"summary": "Barriers for holes were compared with 18 photoemission values from three groups, mostly of simple oxides on GaN. A change of insulator within one group's values was 0.63 eV off, against 1.03 eV for predicting no change, but among the metal oxides alone it was hardly better than predicting no change. Barriers for electrons failed the same check (1.6 eV off, no better than no change), and oxynitrides, the interface's own dipole and the other properties are unchecked.", "properties": {"barrier for holes": {"bar": "missed, with an error in a change of 0.63 eV, where 0.5 was allowed and predicting no change gives 1.03", "least_change_taken_as_resolved": "0.65 eV"}}, "failed": {"barrier for electrons": "an error in a change of 1.63 eV, against a bar of 0.50 and 1.60 for predicting no change"}}, "known_limit": "Against 12 measured cases on GaN and SiC, ten of this method's conduction edges were within about 0.8 eV, as often high as low. MgO's was about 3 eV too low, and that of an oxide of Al and Ti 1.5 eV too high. So a change in the barrier for electrons between insulators was no better than predicting none.", "caveats": ["By our own rule, a cell is partly crystallised if its cations' strongest Bragg peak is over half a perfect crystal's. Glassy ones have 0.15 to 0.4 of it, and some lie between.", "The hybrid's gaps of these glasses can miss those of real films by about 2 eV either way. Silica's is 9.9 eV against a measured 8.9 (Afanas'ev and Stesmans, 2000), and MgO's barriers on GaN are 2.3 eV for holes and 0.1 for electrons, against a measured 1.2 and 2.8 (Supardan and colleagues, 2019)."], "quench_ps": 13.8, "partly_crystallised": false, "strongest_bragg_peak_of_the_cations": 0.48, "barriers_ev": {"electrons": -1.514, "holes": 2.594}, "r2scan_gap_at_one_k_point_ev": 0.753, "largest_force_left_ev_angstrom": 0.093, "structure_from_learned_potential": {"lattice_angstrom": [[9.228, 5.328, 0.0], [-9.228, 5.328, 0.0], [0.0, 0.0, 45.965]], "sites_fractional": [["Si", 0.0009, 0.5056, 0.5964], ["Si", 0.1677, 0.8404, 0.597], ["Si", 0.9971, 0.0026, 0.5962], ["Si", 0.1618, 0.336, 0.5949], ["Si", 0.3304, 0.6715, 0.5966], ["Si", 0.3315, 0.1714, 0.5958], ["Si", 0.4992, 0.5035, 0.5956], ["Si", 0.6632, 0.8346, 0.5965], ["Si", 0.4998, 0.0067, 0.5971], ["Si", 0.6666, 0.3386, 0.5973], ["Si", 0.8305, 0.669, 0.5964], ["Si", 0.8329, 0.1708, 0.5966], ["C", 0.1663, 0.6721, 0.5826], ["C", 0.334, 0.0059, 0.5825], ["C", 0.1637, 0.1693, 0.5823], ["C", 0.3317, 0.5032, 0.5829], ["C", 0.498, 0.8373, 0.5832], ["C", 0.4993, 0.337, 0.5826], ["C", 0.6645, 0.6689, 0.5822], ["C", 0.8305, 0.0017, 0.5828], ["C", 0.6667, 0.1717, 0.5832], ["C", 0.8331, 0.5037, 0.583], ["C", 0.9978, 0.8358, 0.583], ["C", 0.9982, 0.3373, 0.582], ["Si", 0.1666, 0.6678, 0.5417], ["Si", 0.3337, 0.001, 0.5417], ["Si", 0.1659, 0.1668, 0.5413], ["Si", 0.333, 0.5006, 0.5415], ["Si", 0.4995, 0.8341, 0.5419], ["Si", 0.5001, 0.3338, 0.5416], ["Si", 0.6663, 0.667, 0.5414], ["Si", 0.8327, 0.0001, 0.5417], ["Si", 0.6666, 0.1677, 0.542], ["Si", 0.8333, 0.5005, 0.5418], ["Si", 0.9995, 0.8336, 0.5418], ["Si", 0.9995, 0.3339, 0.5413], ["C", 0.1667, 0.5, 0.5278], ["C", 0.3333, 0.8333, 0.5278], ["C", 0.1667, 1.0, 0.5278], ["C", 0.3333, 0.3333, 0.5278], ["C", 0.5, 0.6667, 0.5278], ["C", 0.5, 0.1667, 0.5278], ["C", 0.6667, 0.5, 0.5278], ["C", 0.8333, 0.8333, 0.5278], ["C", 0.6667, 1.0, 0.5278], ["C", 0.8333, 0.3333, 0.5278], ["C", 0.0, 0.6667, 0.5278], ["C", 0.0, 0.1667, 0.5278], ["Si", 0.1667, 0.5, 0.4866], ["Si", 0.3333, 0.8333, 0.4866], ["Si", 0.1667, 1.0, 0.4866], ["Si", 0.3333, 0.3333, 0.4866], ["Si", 0.5, 0.6667, 0.4866], ["Si", 0.5, 0.1667, 0.4866], ["Si", 0.6667, 0.5, 0.4866], ["Si", 0.8333, 0.8333, 0.4866], ["Si", 0.6667, 1.0, 0.4866], ["Si", 0.8333, 0.3333, 0.4866], ["Si", 0.0, 0.6667, 0.4866], ["Si", 0.0, 0.1667, 0.4866], ["C", 0.1667, 0.6667, 0.4729], ["C", 0.3333, 0.0, 0.4729], ["C", 0.1667, 0.1667, 0.4729], ["C", 0.3333, 0.5, 0.4729], ["C", 0.5, 0.8333, 0.4729], ["C", 0.5, 0.3333, 0.4729], ["C", 0.6667, 0.6667, 0.4729], ["C", 0.8333, 0.0, 0.4729], ["C", 0.6667, 0.1667, 0.4729], ["C", 0.8333, 0.5, 0.4729], ["C", 0.0, 0.8333, 0.4729], ["C", 0.0, 0.3333, 0.4729], ["Si", 0.1667, 0.6667, 0.4319], ["Si", 0.3333, 0.0, 0.4319], ["Si", 0.1667, 0.1667, 0.4319], ["Si", 0.3333, 0.5, 0.4319], ["Si", 0.5, 0.8333, 0.4319], ["Si", 0.5, 0.3333, 0.4319], ["Si", 0.6667, 0.6667, 0.4319], ["Si", 0.8333, 0.0, 0.4319], ["Si", 0.6667, 0.1667, 0.4319], ["Si", 0.8333, 0.5, 0.4319], ["Si", 0.0, 0.8333, 0.4319], ["Si", 0.0, 0.3333, 0.4319], ["C", 1.0, 0.5, 0.4183], ["C", 0.1667, 0.8333, 0.4183], ["C", 0.0, 0.0, 0.4183], ["C", 0.1667, 0.3333, 0.4183], ["C", 0.3333, 0.6667, 0.4183], ["C", 0.3333, 0.1667, 0.4183], ["C", 0.5, 0.5, 0.4183], ["C", 0.6667, 0.8333, 0.4183], ["C", 0.5, 1.0, 0.4183], ["C", 0.6667, 0.3333, 0.4183], ["C", 0.8333, 0.6667, 0.4183], ["C", 0.8333, 0.1667, 0.4183], ["Si", 1.0, 0.5, 0.3771], ["Si", 0.1667, 0.8333, 0.3771], ["Si", 0.0, 0.0, 0.3771], ["Si", 0.1667, 0.3333, 0.3771], ["Si", 0.3333, 0.6667, 0.3771], ["Si", 0.3333, 0.1667, 0.3771], ["Si", 0.5, 0.5, 0.3771], ["Si", 0.6667, 0.8333, 0.3771], ["Si", 0.5, 1.0, 0.3771], ["Si", 0.6667, 0.3333, 0.3771], ["Si", 0.8333, 0.6667, 0.3771], ["Si", 0.8333, 0.1667, 0.3771], ["C", 0.1667, 0.6667, 0.3634], ["C", 0.3333, 0.0, 0.3634], ["C", 0.1667, 0.1667, 0.3634], ["C", 0.3333, 0.5, 0.3634], ["C", 0.5, 0.8333, 0.3634], ["C", 0.5, 0.3333, 0.3634], ["C", 0.6667, 0.6667, 0.3634], ["C", 0.8333, 0.0, 0.3634], ["C", 0.6667, 0.1667, 0.3634], ["C", 0.8333, 0.5, 0.3634], ["C", 0.0, 0.8333, 0.3634], ["C", 0.0, 0.3333, 0.3634], ["H", 0.1667, 0.6667, 0.3401], ["H", 0.3333, 0.0, 0.3401], ["H", 0.1667, 0.1667, 0.3401], ["H", 0.3333, 0.5, 0.3401], ["H", 0.5, 0.8333, 0.3401], ["H", 0.5, 0.3333, 0.3401], ["H", 0.6667, 0.6667, 0.3401], ["H", 0.8333, 0.0, 0.3401], ["H", 0.6667, 0.1667, 0.3401], ["H", 0.8333, 0.5, 0.3401], ["H", 0.0, 0.8333, 0.3401], ["H", 0.0, 0.3333, 0.3401], ["Si", 0.9997, 0.5009, 0.9995], ["Si", 0.1683, 0.8337, 0.9985], ["Si", 0.0039, 0.0026, 0.9991], ["Si", 0.1702, 0.3359, 0.9988], ["Si", 0.3316, 0.6652, 0.9998], ["Si", 0.3359, 0.1682, 0.9994], ["Si", 0.5028, 0.5042, 0.0001], ["Si", 0.6734, 0.8361, 0.0005], ["Si", 0.5007, 0.0031, 0.0], ["Si", 0.6671, 0.3374, 0.0002], ["Si", 0.8359, 0.6673, 0.9976], ["Si", 0.838, 0.1689, 0.0002], ["C", 0.1665, 0.6676, 0.0135], ["C", 0.3338, 0.0005, 0.0133], ["C", 0.1691, 0.1687, 0.0132], ["C", 0.3346, 0.5013, 0.0139], ["C", 0.5029, 0.8352, 0.0129], ["C", 0.5001, 0.3354, 0.0139], ["C", 0.6712, 0.6692, 0.0134], ["C", 0.8373, 0.0027, 0.0138], ["C", 0.6693, 0.1685, 0.0134], ["C", 0.8347, 0.5027, 0.0135], ["C", 0.0016, 0.8342, 0.0125], ["C", 0.0027, 0.3353, 0.0133], ["Si", 0.1663, 0.6669, 0.0544], ["Si", 0.333, 0.9998, 0.0544], ["Si", 0.1672, 0.1671, 0.0543], ["Si", 0.3333, 0.4999, 0.0546], ["Si", 0.5004, 0.8336, 0.0544], ["Si", 0.4997, 0.3336, 0.0546], ["Si", 0.6678, 0.667, 0.0545], ["Si", 0.8342, 0.0005, 0.0548], ["Si", 0.6672, 0.167, 0.0545], ["Si", 0.8337, 0.501, 0.0544], ["Si", 0.0001, 0.8332, 0.0539], ["Si", 0.0007, 0.3338, 0.0544], ["C", 0.1667, 0.5, 0.0684], ["C", 0.3333, 0.8333, 0.0684], ["C", 0.1667, 1.0, 0.0684], ["C", 0.3333, 0.3333, 0.0684], ["C", 0.5, 0.6667, 0.0684], ["C", 0.5, 0.1667, 0.0684], ["C", 0.6667, 0.5, 0.0684], ["C", 0.8333, 0.8333, 0.0684], ["C", 0.6667, 1.0, 0.0684], ["C", 0.8333, 0.3333, 0.0684], ["C", 0.0, 0.6667, 0.0684], ["C", 0.0, 0.1667, 0.0684], ["Si", 0.1667, 0.5, 0.1096], ["Si", 0.3333, 0.8333, 0.1096], ["Si", 0.1667, 1.0, 0.1096], ["Si", 0.3333, 0.3333, 0.1096], ["Si", 0.5, 0.6667, 0.1096], ["Si", 0.5, 0.1667, 0.1096], ["Si", 0.6667, 0.5, 0.1096], ["Si", 0.8333, 0.8333, 0.1096], ["Si", 0.6667, 1.0, 0.1096], ["Si", 0.8333, 0.3333, 0.1096], ["Si", 0.0, 0.6667, 0.1096], ["Si", 0.0, 0.1667, 0.1096], ["C", 0.1667, 0.6667, 0.1233], ["C", 0.3333, 0.0, 0.1233], ["C", 0.1667, 0.1667, 0.1233], ["C", 0.3333, 0.5, 0.1233], ["C", 0.5, 0.8333, 0.1233], ["C", 0.5, 0.3333, 0.1233], ["C", 0.6667, 0.6667, 0.1233], ["C", 0.8333, 0.0, 0.1233], ["C", 0.6667, 0.1667, 0.1233], ["C", 0.8333, 0.5, 0.1233], ["C", 0.0, 0.8333, 0.1233], ["C", 0.0, 0.3333, 0.1233], ["Si", 0.1667, 0.6667, 0.1643], ["Si", 0.3333, 0.0, 0.1643], ["Si", 0.1667, 0.1667, 0.1643], ["Si", 0.3333, 0.5, 0.1643], ["Si", 0.5, 0.8333, 0.1643], ["Si", 0.5, 0.3333, 0.1643], ["Si", 0.6667, 0.6667, 0.1643], ["Si", 0.8333, 0.0, 0.1643], ["Si", 0.6667, 0.1667, 0.1643], ["Si", 0.8333, 0.5, 0.1643], ["Si", 0.0, 0.8333, 0.1643], ["Si", 0.0, 0.3333, 0.1643], ["C", 1.0, 0.5, 0.1779], ["C", 0.1667, 0.8333, 0.1779], ["C", 0.0, 0.0, 0.1779], ["C", 0.1667, 0.3333, 0.1779], ["C", 0.3333, 0.6667, 0.1779], ["C", 0.3333, 0.1667, 0.1779], ["C", 0.5, 0.5, 0.1779], ["C", 0.6667, 0.8333, 0.1779], ["C", 0.5, 1.0, 0.1779], ["C", 0.6667, 0.3333, 0.1779], ["C", 0.8333, 0.6667, 0.1779], ["C", 0.8333, 0.1667, 0.1779], ["Si", 1.0, 0.5, 0.2191], ["Si", 0.1667, 0.8333, 0.2191], ["Si", 0.0, 0.0, 0.2191], ["Si", 0.1667, 0.3333, 0.2191], ["Si", 0.3333, 0.6667, 0.2191], ["Si", 0.3333, 0.1667, 0.2191], ["Si", 0.5, 0.5, 0.2191], ["Si", 0.6667, 0.8333, 0.2191], ["Si", 0.5, 1.0, 0.2191], ["Si", 0.6667, 0.3333, 0.2191], ["Si", 0.8333, 0.6667, 0.2191], ["Si", 0.8333, 0.1667, 0.2191], ["C", 0.1667, 0.6667, 0.2328], ["C", 0.3333, 0.0, 0.2328], ["C", 0.1667, 0.1667, 0.2328], ["C", 0.3333, 0.5, 0.2328], ["C", 0.5, 0.8333, 0.2328], ["C", 0.5, 0.3333, 0.2328], ["C", 0.6667, 0.6667, 0.2328], ["C", 0.8333, 0.0, 0.2328], ["C", 0.6667, 0.1667, 0.2328], ["C", 0.8333, 0.5, 0.2328], ["C", 0.0, 0.8333, 0.2328], ["C", 0.0, 0.3333, 0.2328], ["H", 0.1667, 0.6667, 0.2561], ["H", 0.3333, 0.0, 0.2561], ["H", 0.1667, 0.1667, 0.2561], ["H", 0.3333, 0.5, 0.2561], ["H", 0.5, 0.8333, 0.2561], ["H", 0.5, 0.3333, 0.2561], ["H", 0.6667, 0.6667, 0.2561], ["H", 0.8333, 0.0, 0.2561], ["H", 0.6667, 0.1667, 0.2561], ["H", 0.8333, 0.5, 0.2561], ["H", 0.0, 0.8333, 0.2561], ["H", 0.0, 0.3333, 0.2561], ["Sc", 0.2178, 0.0078, 0.7616], ["O", 0.8153, 0.6688, 0.6321], ["O", 0.2722, 0.1587, 0.9106], ["O", 0.1758, 0.8606, 0.6315], ["O", 0.3868, 0.0703, 0.8087], ["Sc", 0.1723, 0.9964, 0.6601], ["Sn", 0.0541, 0.1329, 0.8212], ["O", 0.9971, 0.4994, 0.9641], ["O", 0.3773, 0.8532, 0.909], ["O", 0.93, 0.562, 0.7968], ["O", 0.0685, 0.004, 0.792], ["O", 0.1398, 0.3225, 0.7968], ["Sn", 0.684, 0.392, 0.894], ["O", 0.678, 0.0069, 0.9195], ["O", 0.959, 0.5533, 0.7383], ["O", 0.3139, 0.5098, 0.6764], ["Sn", 0.3001, 0.4085, 0.7613], ["O", 0.6632, 0.6658, 0.6826], ["O", 0.99, 0.8394, 0.6787], ["O", 0.8405, 0.5246, 0.6884], ["O", 0.3511, 0.0611, 0.6872], ["O", 0.4982, 0.5031, 0.6323], ["O", 0.5032, 0.0164, 0.6321], ["O", 0.1762, 0.3422, 0.9633], ["O", 0.0678, 0.8046, 0.8383], ["Sc", 0.4952, 0.6997, 0.6627], ["O", 0.6387, 0.2092, 0.6961], ["O", 0.0312, 0.0323, 0.8611], ["O", 0.8367, 0.6082, 0.8994], ["O", 0.5054, 0.8516, 0.6861], ["O", 0.4919, 0.3667, 0.6819], ["Sc", 0.0086, 0.6611, 0.9331], ["Sn", 0.3246, 0.3438, 0.6574], ["Sn", 0.5115, 0.026, 0.6743], ["O", 0.1733, 0.6947, 0.6882], ["Sc", 0.4606, 0.2913, 0.8245], ["O", 0.1566, 0.1791, 0.6772], ["Sn", 0.149, 0.2048, 0.8873], ["O", 0.7598, 0.2779, 0.7545], ["O", 0.5343, 0.1576, 0.9059], ["Sc", 0.3133, 0.6165, 0.899], ["O", 0.3272, 0.6677, 0.6324], ["Sc", 0.2841, 0.9942, 0.9309], ["O", 0.8314, 0.0092, 0.6824], ["O", 0.3369, 0.1674, 0.9638], ["Sc", 0.0405, 0.3808, 0.9327], ["O", 0.6851, 0.8418, 0.964], ["O", 0.7871, 0.6707, 0.7645], ["Sc", 0.9379, 0.7796, 0.8014], ["Sc", 0.6475, 0.6266, 0.7295], ["Sc", 0.9614, 0.8171, 0.879], ["O", 0.5, 0.0071, 0.9639], ["Sc", 0.6723, 0.6457, 0.9305], ["O", 0.1133, 0.5692, 0.9127], ["Sn", 0.0185, 0.7136, 0.7064], ["O", 0.0062, 0.5105, 0.6316], ["O", 0.9799, 0.1785, 0.9112], ["O", 0.6631, 0.3337, 0.9653], ["O", 0.4622, 0.5691, 0.7408], ["Sc", 0.8387, 0.3535, 0.7114], ["O", 0.3212, 0.1799, 0.6315], ["Sn", 0.6862, 0.5031, 0.66], ["Sn", 0.8582, 0.003, 0.9358], ["Sn", 0.107, 0.5959, 0.7735], ["O", 0.2436, 0.2858, 0.8462], ["Sn", 0.1492, 0.5405, 0.6621], ["O", 0.6074, 0.3256, 0.7936], ["O", 0.3322, 0.6695, 0.9648], ["O", 0.5113, 0.6878, 0.9166], ["O", 0.8195, 0.3366, 0.9132], ["O", 0.6563, 0.8213, 0.6319], ["Sn", 0.701, 0.9422, 0.8209], ["O", 0.5952, 0.3464, 0.8552], ["O", 0.8397, 0.1757, 0.6316], ["O", 0.1676, 0.8336, 0.9626], ["O", 0.6019, 0.9639, 0.7865], ["O", 0.0023, 0.0071, 0.9637], ["O", 0.0984, 0.8805, 0.7326], ["O", 0.2399, 0.401, 0.9076], ["Sn", 0.9757, 0.1791, 0.6619], ["O", 0.1072, 0.851, 0.9078], ["Sn", 0.5758, 0.1316, 0.7791], ["O", 0.8711, 0.1357, 0.8253], ["Sc", 0.6802, 0.192, 0.9422], ["O", 0.4347, 0.0794, 0.7466], ["O", 0.1557, 0.3377, 0.6314], ["Sn", 0.4653, 0.2342, 0.7167], ["O", 0.843, 0.1678, 0.9637], ["O", 0.421, 0.4487, 0.8011], ["O", 0.3022, 0.2345, 0.744], ["O", 0.5078, 0.5115, 0.9649], ["O", 0.8276, 0.8438, 0.9093], ["Sc", 0.2562, 0.8468, 0.8217], ["Sc", 0.8263, 0.8504, 0.6609], ["O", 0.6639, 0.3479, 0.6327], ["Sn", 0.7684, 0.4709, 0.7678], ["O", 0.5468, 0.9425, 0.8467], ["Sc", 0.3607, 0.3455, 0.9383], ["O", 0.1695, 0.8109, 0.7822], ["O", 0.7927, 0.8223, 0.822], ["O", 0.9926, 0.3535, 0.6838], ["O", 0.3475, 0.612, 0.8582], ["O", 0.245, 0.6402, 0.8073], ["O", 0.1693, 0.4843, 0.7495], ["Sc", 0.4975, 0.8227, 0.9442], ["O", 0.5503, 0.4405, 0.9142], ["Sn", 0.283, 0.4859, 0.8252], ["Sn", 0.5503, 0.998, 0.8873], ["O", 0.8364, 0.6638, 0.9618], ["O", 0.6298, 0.4253, 0.7328], ["O", 0.9955, 0.0061, 0.6322]]}, "structure_after_r2scan": {"lattice_angstrom": [[9.228, 5.328, 0.0], [-9.228, 5.328, 0.0], [0.0, 0.0, 45.965]], "sites_fractional": [["Si", 0.0, 0.5022, 0.5965], ["Si", 0.1674, 0.8367, 0.5968], ["Si", 0.9967, 0.9992, 0.596], ["Si", 0.1616, 0.3331, 0.5948], ["Si", 0.3303, 0.6682, 0.5964], ["Si", 0.3313, 0.1681, 0.5958], ["Si", 0.4989, 0.5001, 0.5955], ["Si", 0.6631, 0.8315, 0.5966], ["Si", 0.4995, 0.0028, 0.5968], ["Si", 0.6661, 0.3349, 0.5972], ["Si", 0.8303, 0.6655, 0.5964], ["Si", 0.8324, 0.1674, 0.5967], ["C", 0.1659, 0.6689, 0.5828], ["C", 0.3336, 0.0029, 0.5826], ["C", 0.1635, 0.1667, 0.5825], ["C", 0.3316, 0.5004, 0.5831], ["C", 0.4981, 0.8342, 0.5833], ["C", 0.499, 0.334, 0.5828], ["C", 0.6644, 0.6662, 0.5824], ["C", 0.8303, 0.9989, 0.583], ["C", 0.6664, 0.1686, 0.5833], ["C", 0.8325, 0.5006, 0.5831], ["C", 0.9977, 0.8329, 0.5832], ["C", 0.9977, 0.3345, 0.5822], ["Si", 0.1666, 0.6672, 0.5417], ["Si", 0.3336, 0.0005, 0.5416], ["Si", 0.1658, 0.1663, 0.5413], ["Si", 0.3331, 0.5001, 0.5415], ["Si", 0.4995, 0.8335, 0.5418], ["Si", 0.5, 0.3332, 0.5415], ["Si", 0.6663, 0.6665, 0.5414], ["Si", 0.8326, 0.9995, 0.5417], ["Si", 0.6667, 0.1672, 0.5419], ["Si", 0.8333, 0.5, 0.5418], ["Si", 0.9993, 0.8329, 0.5418], ["Si", 0.9993, 0.3334, 0.5414], ["C", 0.1667, 0.5, 0.5278], ["C", 0.3333, 0.8333, 0.5278], ["C", 0.1667, 1.0, 0.5278], ["C", 0.3333, 0.3333, 0.5278], ["C", 0.5, 0.6667, 0.5278], ["C", 0.5, 0.1667, 0.5278], ["C", 0.6667, 0.5, 0.5278], ["C", 0.8333, 0.8333, 0.5278], ["C", 0.6667, 1.0, 0.5278], ["C", 0.8333, 0.3333, 0.5278], ["C", 0.0, 0.6667, 0.5278], ["C", 0.0, 0.1667, 0.5278], ["Si", 0.1667, 0.5, 0.4866], ["Si", 0.3333, 0.8333, 0.4866], ["Si", 0.1667, 1.0, 0.4866], ["Si", 0.3333, 0.3333, 0.4866], ["Si", 0.5, 0.6667, 0.4866], ["Si", 0.5, 0.1667, 0.4866], ["Si", 0.6667, 0.5, 0.4866], ["Si", 0.8333, 0.8333, 0.4866], ["Si", 0.6667, 1.0, 0.4866], ["Si", 0.8333, 0.3333, 0.4866], ["Si", 0.0, 0.6667, 0.4866], ["Si", 0.0, 0.1667, 0.4866], ["C", 0.1667, 0.6667, 0.4729], ["C", 0.3333, 0.0, 0.4729], ["C", 0.1667, 0.1667, 0.4729], ["C", 0.3333, 0.5, 0.4729], ["C", 0.5, 0.8333, 0.4729], ["C", 0.5, 0.3333, 0.4729], ["C", 0.6667, 0.6667, 0.4729], ["C", 0.8333, 0.0, 0.4729], ["C", 0.6667, 0.1667, 0.4729], ["C", 0.8333, 0.5, 0.4729], ["C", 0.0, 0.8333, 0.4729], ["C", 0.0, 0.3333, 0.4729], ["Si", 0.1667, 0.6667, 0.4319], ["Si", 0.3333, 0.0, 0.4319], ["Si", 0.1667, 0.1667, 0.4319], ["Si", 0.3333, 0.5, 0.4319], ["Si", 0.5, 0.8333, 0.4319], ["Si", 0.5, 0.3333, 0.4319], ["Si", 0.6667, 0.6667, 0.4319], ["Si", 0.8333, 0.0, 0.4319], ["Si", 0.6667, 0.1667, 0.4319], ["Si", 0.8333, 0.5, 0.4319], ["Si", 0.0, 0.8333, 0.4319], ["Si", 0.0, 0.3333, 0.4319], ["C", 1.0, 0.5, 0.4183], ["C", 0.1667, 0.8333, 0.4183], ["C", 0.0, 0.0, 0.4183], ["C", 0.1667, 0.3333, 0.4183], ["C", 0.3333, 0.6667, 0.4183], ["C", 0.3333, 0.1667, 0.4183], ["C", 0.5, 0.5, 0.4183], ["C", 0.6667, 0.8333, 0.4183], ["C", 0.5, 1.0, 0.4183], ["C", 0.6667, 0.3333, 0.4183], ["C", 0.8333, 0.6667, 0.4183], ["C", 0.8333, 0.1667, 0.4183], ["Si", 1.0, 0.5, 0.3771], ["Si", 0.1667, 0.8333, 0.3771], ["Si", 0.0, 0.0, 0.3771], ["Si", 0.1667, 0.3333, 0.3771], ["Si", 0.3333, 0.6667, 0.3771], ["Si", 0.3333, 0.1667, 0.3771], ["Si", 0.5, 0.5, 0.3771], ["Si", 0.6667, 0.8333, 0.3771], ["Si", 0.5, 1.0, 0.3771], ["Si", 0.6667, 0.3333, 0.3771], ["Si", 0.8333, 0.6667, 0.3771], ["Si", 0.8333, 0.1667, 0.3771], ["C", 0.1667, 0.6667, 0.3634], ["C", 0.3333, 0.0, 0.3634], ["C", 0.1667, 0.1667, 0.3634], ["C", 0.3333, 0.5, 0.3634], ["C", 0.5, 0.8333, 0.3634], ["C", 0.5, 0.3333, 0.3634], ["C", 0.6667, 0.6667, 0.3634], ["C", 0.8333, 0.0, 0.3634], ["C", 0.6667, 0.1667, 0.3634], ["C", 0.8333, 0.5, 0.3634], ["C", 0.0, 0.8333, 0.3634], ["C", 0.0, 0.3333, 0.3634], ["H", 0.1667, 0.6667, 0.3401], ["H", 0.3333, 0.0, 0.3401], ["H", 0.1667, 0.1667, 0.3401], ["H", 0.3333, 0.5, 0.3401], ["H", 0.5, 0.8333, 0.3401], ["H", 0.5, 0.3333, 0.3401], ["H", 0.6667, 0.6667, 0.3401], ["H", 0.8333, 0.0, 0.3401], ["H", 0.6667, 0.1667, 0.3401], ["H", 0.8333, 0.5, 0.3401], ["H", 0.0, 0.8333, 0.3401], ["H", 0.0, 0.3333, 0.3401], ["Si", 0.9992, 0.4973, 0.9999], ["Si", 0.1668, 0.8303, 0.9992], ["Si", 0.0031, 0.9995, 0.9996], ["Si", 0.17, 0.333, 0.9992], ["Si", 0.3303, 0.6619, 0.0002], ["Si", 0.3349, 0.165, 0.9999], ["Si", 0.502, 0.5008, 0.0004], ["Si", 0.6722, 0.8326, 0.001], ["Si", 0.4991, 0.9993, 0.0001], ["Si", 0.6668, 0.3342, 0.0002], ["Si", 0.8354, 0.6642, 0.9981], ["Si", 0.8376, 0.1659, 0.0005], ["C", 0.1656, 0.6646, 0.0136], ["C", 0.3331, 0.9977, 0.0133], ["C", 0.1685, 0.166, 0.0132], ["C", 0.3344, 0.4986, 0.0139], ["C", 0.502, 0.8323, 0.0128], ["C", 0.5001, 0.3327, 0.0138], ["C", 0.6703, 0.6662, 0.0134], ["C", 0.8364, 0.9998, 0.0137], ["C", 0.6685, 0.1655, 0.0131], ["C", 0.8342, 0.4995, 0.0135], ["C", 0.0009, 0.8317, 0.0127], ["C", 0.0024, 0.3323, 0.0133], ["Si", 0.166, 0.6662, 0.0546], ["Si", 0.3329, 0.9994, 0.0546], ["Si", 0.1671, 0.1667, 0.0544], ["Si", 0.3331, 0.4993, 0.0547], ["Si", 0.5003, 0.8331, 0.0545], ["Si", 0.4997, 0.3332, 0.0547], ["Si", 0.6676, 0.6664, 0.0546], ["Si", 0.834, 0.0, 0.0549], ["Si", 0.667, 0.1664, 0.0546], ["Si", 0.8335, 0.5004, 0.0545], ["Si", 1.0, 0.8326, 0.0542], ["Si", 0.0006, 0.3332, 0.0546], ["C", 0.1667, 0.5, 0.0684], ["C", 0.3333, 0.8333, 0.0684], ["C", 0.1667, 1.0, 0.0684], ["C", 0.3333, 0.3333, 0.0684], ["C", 0.5, 0.6667, 0.0684], ["C", 0.5, 0.1667, 0.0684], ["C", 0.6667, 0.5, 0.0684], ["C", 0.8333, 0.8333, 0.0684], ["C", 0.6667, 1.0, 0.0684], ["C", 0.8333, 0.3333, 0.0684], ["C", 0.0, 0.6667, 0.0684], ["C", 0.0, 0.1667, 0.0684], ["Si", 0.1667, 0.5, 0.1096], ["Si", 0.3333, 0.8333, 0.1096], ["Si", 0.1667, 1.0, 0.1096], ["Si", 0.3333, 0.3333, 0.1096], ["Si", 0.5, 0.6667, 0.1096], ["Si", 0.5, 0.1667, 0.1096], ["Si", 0.6667, 0.5, 0.1096], ["Si", 0.8333, 0.8333, 0.1096], ["Si", 0.6667, 1.0, 0.1096], ["Si", 0.8333, 0.3333, 0.1096], ["Si", 0.0, 0.6667, 0.1096], ["Si", 0.0, 0.1667, 0.1096], ["C", 0.1667, 0.6667, 0.1233], ["C", 0.3333, 0.0, 0.1233], ["C", 0.1667, 0.1667, 0.1233], ["C", 0.3333, 0.5, 0.1233], ["C", 0.5, 0.8333, 0.1233], ["C", 0.5, 0.3333, 0.1233], ["C", 0.6667, 0.6667, 0.1233], ["C", 0.8333, 0.0, 0.1233], ["C", 0.6667, 0.1667, 0.1233], ["C", 0.8333, 0.5, 0.1233], ["C", 0.0, 0.8333, 0.1233], ["C", 0.0, 0.3333, 0.1233], ["Si", 0.1667, 0.6667, 0.1643], ["Si", 0.3333, 0.0, 0.1643], ["Si", 0.1667, 0.1667, 0.1643], ["Si", 0.3333, 0.5, 0.1643], ["Si", 0.5, 0.8333, 0.1643], ["Si", 0.5, 0.3333, 0.1643], ["Si", 0.6667, 0.6667, 0.1643], ["Si", 0.8333, 0.0, 0.1643], ["Si", 0.6667, 0.1667, 0.1643], ["Si", 0.8333, 0.5, 0.1643], ["Si", 0.0, 0.8333, 0.1643], ["Si", 0.0, 0.3333, 0.1643], ["C", 1.0, 0.5, 0.1779], ["C", 0.1667, 0.8333, 0.1779], ["C", 0.0, 0.0, 0.1779], ["C", 0.1667, 0.3333, 0.1779], ["C", 0.3333, 0.6667, 0.1779], ["C", 0.3333, 0.1667, 0.1779], ["C", 0.5, 0.5, 0.1779], ["C", 0.6667, 0.8333, 0.1779], ["C", 0.5, 1.0, 0.1779], ["C", 0.6667, 0.3333, 0.1779], ["C", 0.8333, 0.6667, 0.1779], ["C", 0.8333, 0.1667, 0.1779], ["Si", 1.0, 0.5, 0.2191], ["Si", 0.1667, 0.8333, 0.2191], ["Si", 0.0, 0.0, 0.2191], ["Si", 0.1667, 0.3333, 0.2191], ["Si", 0.3333, 0.6667, 0.2191], ["Si", 0.3333, 0.1667, 0.2191], ["Si", 0.5, 0.5, 0.2191], ["Si", 0.6667, 0.8333, 0.2191], ["Si", 0.5, 1.0, 0.2191], ["Si", 0.6667, 0.3333, 0.2191], ["Si", 0.8333, 0.6667, 0.2191], ["Si", 0.8333, 0.1667, 0.2191], ["C", 0.1667, 0.6667, 0.2328], ["C", 0.3333, 0.0, 0.2328], ["C", 0.1667, 0.1667, 0.2328], ["C", 0.3333, 0.5, 0.2328], ["C", 0.5, 0.8333, 0.2328], ["C", 0.5, 0.3333, 0.2328], ["C", 0.6667, 0.6667, 0.2328], ["C", 0.8333, 0.0, 0.2328], ["C", 0.6667, 0.1667, 0.2328], ["C", 0.8333, 0.5, 0.2328], ["C", 0.0, 0.8333, 0.2328], ["C", 0.0, 0.3333, 0.2328], ["H", 0.1667, 0.6667, 0.2561], ["H", 0.3333, 0.0, 0.2561], ["H", 0.1667, 0.1667, 0.2561], ["H", 0.3333, 0.5, 0.2561], ["H", 0.5, 0.8333, 0.2561], ["H", 0.5, 0.3333, 0.2561], ["H", 0.6667, 0.6667, 0.2561], ["H", 0.8333, 0.0, 0.2561], ["H", 0.6667, 0.1667, 0.2561], ["H", 0.8333, 0.5, 0.2561], ["H", 0.0, 0.8333, 0.2561], ["H", 0.0, 0.3333, 0.2561], ["Sc", 0.215, 0.9872, 0.7612], ["O", 0.8155, 0.6629, 0.6323], ["O", 0.2725, 0.149, 0.9108], ["O", 0.1753, 0.8533, 0.6316], ["O", 0.3873, 0.0503, 0.8088], ["Sc", 0.1716, 0.989, 0.6595], ["Sn", 0.0575, 0.1136, 0.8215], ["O", 0.9966, 0.4925, 0.9643], ["O", 0.3767, 0.8397, 0.9082], ["O", 0.9293, 0.541, 0.7964], ["O", 0.0686, 0.9832, 0.7924], ["O", 0.1413, 0.3012, 0.7969], ["Sn", 0.6846, 0.3827, 0.8942], ["O", 0.6775, 0.9968, 0.9198], ["O", 0.9582, 0.5354, 0.7377], ["O", 0.3141, 0.5016, 0.6767], ["Sn", 0.299, 0.3886, 0.7613], ["O", 0.6616, 0.6563, 0.6829], ["O", 0.9913, 0.8315, 0.679], ["O", 0.8317, 0.5129, 0.6892], ["O", 0.3495, 0.0471, 0.6872], ["O", 0.4979, 0.4974, 0.6327], ["O", 0.5014, 0.008, 0.632], ["O", 0.1768, 0.337, 0.9634], ["O", 0.0661, 0.7865, 0.8374], ["Sc", 0.4941, 0.6919, 0.6621], ["O", 0.6362, 0.1956, 0.6961], ["O", 0.033, 0.0176, 0.8616], ["O", 0.838, 0.5975, 0.8998], ["O", 0.5038, 0.842, 0.6866], ["O", 0.4908, 0.3576, 0.6824], ["Sc", 0.0105, 0.653, 0.9346], ["Sn", 0.3245, 0.3363, 0.6573], ["Sn", 0.5121, 0.0154, 0.6736], ["O", 0.1711, 0.6786, 0.6883], ["Sc", 0.4636, 0.2749, 0.8244], ["O", 0.1564, 0.1724, 0.6773], ["Sn", 0.1471, 0.1917, 0.8878], ["O", 0.7583, 0.2587, 0.7542], ["O", 0.5338, 0.1463, 0.9053], ["Sc", 0.313, 0.6047, 0.8987], ["O", 0.3272, 0.662, 0.6325], ["Sc", 0.2826, 0.9871, 0.9324], ["O", 0.8337, 0.0024, 0.6827], ["O", 0.3363, 0.1621, 0.964], ["Sc", 0.0395, 0.3705, 0.9335], ["O", 0.683, 0.8363, 0.9642], ["O", 0.7842, 0.6492, 0.7647], ["Sc", 0.9357, 0.7603, 0.8015], ["Sc", 0.645, 0.606, 0.7293], ["Sc", 0.9591, 0.8037, 0.8807], ["O", 0.4966, 0.9995, 0.9636], ["Sc", 0.6707, 0.6351, 0.9314], ["O", 0.1146, 0.5592, 0.9132], ["Sn", 0.0156, 0.6988, 0.7054], ["O", 0.0043, 0.5054, 0.6319], ["O", 0.9791, 0.1666, 0.9116], ["O", 0.6632, 0.3276, 0.9651], ["O", 0.4621, 0.5534, 0.7422], ["Sc", 0.8377, 0.3394, 0.7104], ["O", 0.3208, 0.1742, 0.6317], ["Sn", 0.6837, 0.4956, 0.6593], ["Sn", 0.856, 0.9934, 0.9367], ["Sn", 0.1049, 0.5765, 0.7727], ["O", 0.2423, 0.2701, 0.8466], ["Sn", 0.1495, 0.5292, 0.661], ["O", 0.6106, 0.3059, 0.7942], ["O", 0.3294, 0.6632, 0.9651], ["O", 0.5084, 0.6752, 0.9171], ["O", 0.8177, 0.3251, 0.913], ["O", 0.6567, 0.8164, 0.6323], ["Sn", 0.7029, 0.9264, 0.8212], ["O", 0.598, 0.3365, 0.8551], ["O", 0.8378, 0.1684, 0.6319], ["O", 0.1662, 0.8267, 0.9632], ["O", 0.6034, 0.9494, 0.7873], ["O", 0.002, 0.0016, 0.964], ["O", 0.0893, 0.8588, 0.7333], ["O", 0.2388, 0.3891, 0.9072], ["Sn", 0.9754, 0.1697, 0.6611], ["O", 0.1079, 0.8417, 0.9086], ["Sn", 0.5741, 0.113, 0.7785], ["O", 0.8754, 0.117, 0.8254], ["Sc", 0.6777, 0.1834, 0.9427], ["O", 0.4328, 0.0631, 0.7464], ["O", 0.1556, 0.3337, 0.6317], ["Sn", 0.4625, 0.2184, 0.7161], ["O", 0.8426, 0.1631, 0.9635], ["O", 0.422, 0.4304, 0.801], ["O", 0.3, 0.2158, 0.7438], ["O", 0.5064, 0.5049, 0.9649], ["O", 0.8281, 0.8341, 0.9103], ["Sc", 0.2529, 0.8255, 0.8212], ["Sc", 0.8261, 0.8421, 0.661], ["O", 0.6628, 0.3406, 0.6328], ["Sn", 0.7672, 0.4506, 0.7675], ["O", 0.5545, 0.9283, 0.848], ["Sc", 0.3597, 0.3376, 0.9389], ["O", 0.1728, 0.7917, 0.7815], ["O", 0.7887, 0.8021, 0.8217], ["O", 0.992, 0.3436, 0.6833], ["O", 0.3496, 0.5964, 0.8574], ["O", 0.2381, 0.6157, 0.8072], ["O", 0.166, 0.4616, 0.7498], ["Sc", 0.494, 0.8125, 0.9445], ["O", 0.5512, 0.4308, 0.9144], ["Sn", 0.2845, 0.467, 0.8251], ["Sn", 0.5513, 0.9866, 0.8878], ["O", 0.8364, 0.6589, 0.9621], ["O", 0.6229, 0.4043, 0.7339], ["O", 0.9953, 0.0003, 0.6325]]}, "definitions": "The barrier for holes is the channel's valence edge less the insulator's, and that for electrons is the insulator's conduction edge less the channel's. By our own rule, the glass's valence edge passes over one filled level for every 20 anions, which in oxides usually puts it 0.2 to 0.7 eV under the highest, and with nitrogen can put it further. Its conduction edge passes over up to as many empty levels that are spread over fewer than ten atoms.", "run_times": ["r²SCAN and HSE06 on the channel's crystal (8 atoms): 8 s on 16 vCPUs (Intel Xeon).", "melt, quench and vibrations of the glass with PET-MAD, 6 runs (110 atoms): 2,367 to 4,949 s each on 4 vCPUs (AMD EPYC).", "r²SCAN relaxation of the glass in the DFT code, 6 runs (110 atoms): 185 to 1,303 s each on 16 vCPUs (AMD EPYC, Intel Xeon).", "levels of the glass in the DFT code, once with HSE06 and twice with dielectric-dependent PBE0, 6 runs (110 atoms): 324 to 819 s each on 16 vCPUs (AMD EPYC, Intel Xeon).", "melt and quench of the insulator on the channel with PET-MAD, 10 runs (279 atoms): 785 to 2,337 s each on 16 vCPUs (AMD EPYC, Intel Xeon).", "r²SCAN relaxation of the stack in the DFT code, 10 runs (375 atoms): 186 to 452 s each on 16 vCPUs (AMD EPYC, Intel Xeon)."]}